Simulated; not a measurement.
{"formula": "In3AlAs4", "space_group": "P-43m", "property": "a dopant's or impurity's charge states, levels and formation energy", "of": {"defect": "Cu on Al's site"}, "series": ["Guests on Al's site in In3AlAs4 (P-43m)", "Cu on Al's site in different crystals"], "results": {"r²SCAN+rVV10": {"method": {"name": "r²SCAN+rVV10 supercell at one k-point, searched from several starting structures in PBEsol, corrected for its size, and set against HSE06's band edges, with the energies of the states that are stable or nearly so from a larger supercell of 96 atoms at four k-points", "program": "VASP 6.6.1 for the supercells and the alignment of the band edges, and our DFT code for the host's permittivities, gap in HSE06 and competing phases, with our own scripts for the search, the relaxations and the size correction", "known_error": "As it's run here, against 45 measured levels of 3d metals on a site (19 in Si or Ge), this method was 0.21 eV off on average, or 17% of the gap (101% at worst), and mostly too high, where guessing mid-gap is 24% off. Any that it didn't find in the gap (8) count as at its edge. That missed our pass mark, since it often mistook the change from one guest to another. As it's run here, 30 levels of 3d metals were 0.19 eV from measured ones on average, or 22% of their mean depth, and mostly too high. Any that it didn't find in the gap (1) count as at its edge. The tests of the method as it's run here weren't blind: the calculation, and our rules for which values count, were refined after results on those cases had been seen, though nothing was fitted to them. With earlier builds and no larger supercell, a blind test passed our mark on 28 levels of Ti to Cu, nearly all in tetrahedral semiconductors, whose depths were 0.18 eV from measured ones on average (21% of the mean depth), though both in gaps of over 3.5 eV were 0.8 eV too high. Formation energies were checked only for 8 interstitial 3d metals in Si, and were 0.43 eV (16%) from measured ones on average, and mostly too low.", "formation_energies": "They are VASP's, all raised by 0.02 eV, which is our DFT code's difference from it on single points at a charge of −1, each with its own elements. That is because VASP's PAW files here are lighter."}, "values": {"host_band_gap_in_HSE06_eV": 1.04, "stable_charges": [0, -1, -2], "transition_levels": [{"charges": "0/-1", "above_valence_band_eV": 0.21, "below_conduction_band_eV": 0.83}, {"charges": "-1/-2", "above_valence_band_eV": 0.71, "below_conduction_band_eV": 0.32}], "formation_energy_with_fermi_level_at_valence_band_top_eV": {"0": 1.5, "-1": 1.72, "-2": 2.43}, "formation_energy_with_fermi_level_in_mid_gap_eV": 1.2, "growth_for_these_energies": {"favours_the_defect": "most", "chemical_potentials_from_elements_at_0_K_eV": {"Cu": 0.0, "Al": -1.22}, "in_equilibrium_with": ["the phases into which the crystal would decompose, in its place", "elemental As", "elemental Cu", "solid AlAs from the Materials Project"]}, "unpaired_electrons": {"0": null, "-1": 1, "-2": 0}, "capture_of_a_carrier": {"check_of_the_relaxation_energy": {"method": "r²SCAN+rVV10 in VASP, on its own structures, corrected for each cell's size", "in_the_first_supercell_at_one_k_point_eV": 0.1, "in_96_atoms_with_four_k_points_eV": 0.05, "note": "With those four the defect's level is a partly filled band, which can hide a real Jahn–Teller distortion, so that cell's value may itself be too low."}, "charge_before": -2, "captures": "hole", "zero_phonon_line_eV": 0.71, "relaxation_energy_eV": 0.1, "mean_phonon_energy_meV": 16, "huang_rhys_factor": 6.4, "classical_barrier_to_nonradiative_capture_eV": 0.89, "emission_peak_if_radiative_eV": 0.61, "emission_width_at_300_K_eV": 0.18}}, "bader_charges": {"method": "Bader's partition of r²SCAN+rVV10's density in our DFT code, on VASP's structures and spins, in units of e. They are usually much smaller than formal charges.", "by_the_cell's_charge": {"0": {"guest": 0.31, "atom_that_it_replaces": 2.08, "nearest_neighbours": [{"element": "As", "count": 4, "mean_charge": -0.69, "in_the_perfect_crystal": -1.15}]}, "−1": {"guest": 0.29, "atom_that_it_replaces": 2.08, "nearest_neighbours": [{"element": "As", "count": 4, "mean_charge": -0.73, "in_the_perfect_crystal": -1.15}]}, "−2": {"guest": 0.22, "atom_that_it_replaces": 2.08, "nearest_neighbours": [{"element": "As", "count": 4, "mean_charge": -0.75, "in_the_perfect_crystal": -1.15}]}}}, "second_code": {"method": "Our DFT code repeated the stable states in r²SCAN+rVV10 as single points on VASP's structures and spins, with its own PAW files and its own energies of the elements. It then searched each for a lower electronic state, with the spin free and the atoms held. The structures, the band edges, any change in a larger supercell and any hydrogen-like estimate are taken from the first calculation, so those aren't checked.", "levels_above_valence_band": {"(0/−1)": {"VASP_eV": 0.21, "dft_eV": 0.21, "difference_as_percent_of_the_gap": 0.2}, "(−1/−2)": {"VASP_eV": 0.71, "dft_eV": 0.72, "difference_as_percent_of_the_gap": 0.8}}, "formation_energy_from_the_elements_in_mid_gap": {"VASP_eV": 2.4, "dft_eV": 2.41, "difference_as_percent": 0.7}, "search_by_charge": {"0": "It found no state more than 0.05 eV lower.", "−1": "It found no state more than 0.05 eV lower.", "−2": "It found no state more than 0.05 eV lower."}}, "g0w0": {"method": "Our DFT code ran G₀W₀ from r²SCAN, without spin–orbit coupling, on the host's own cell, with a k-mesh of 3×3×3, and on the defect's closed shells, with the supercell's 48 sites and one k-point. A closed shell's quasiparticle gives the level with the atoms held, and our own code corrects that for the cell's size, taking its charge as a point. VASP's energy of the relaxation that follows is added where an electron leaves, and subtracted where one arrives. A level that takes several electrons at once is the mean of its steps. These levels weren't converged in the cell's size or checked against measurements, and a d or f level can depend strongly on the functional from which G₀W₀ starts.", "host's_gap_eV": 1.07, "levels": {"(−1/−2)": {"r²SCAN+rVV10's_level_as_percent_of_HSE06's_gap": 69, "G₀W₀'s_level_above_its_valence_band_eV": 0.72, "as_percent_of_its_gap": 67, "steps": [{"from_charge": -2, "to_charge": -1, "G₀W₀'s_level_with_the_atoms_held_eV": 0.5, "r²SCAN+rVV10's_relaxation_energy_eV": 0.1, "change_in_a_larger_supercell_eV": 0.12}]}}}}, "HSE06": {"method": {"name": "HSE06 supercell at one k-point, with the atoms relaxed from where r²SCAN+rVV10 left them after a search in PBEsol, and corrected for its size, with r²SCAN+rVV10's changes of energy in a larger supercell of 96 atoms at four k-points", "program": "Our DFT code, after the semilocal runs in VASP 6.6.1, with our own scripts for the search, the relaxations and the size correction", "known_error": "As it's run here, against 45 measured levels of 3d metals on a site (19 in Si or Ge), this method was 0.18 eV off on average, or 16% of the gap (101% at worst), where guessing mid-gap is 24% off. Any that it didn't find in the gap (7) count as at its edge. That missed our pass mark, since it often mistook the change from one guest to another. As it's run here, 30 levels of 3d metals were 0.18 eV from measured ones on average, or 21% of their mean depth. Any that it didn't find in the gap (5) count as at its edge. The tests of the method as it's run here weren't blind: the calculation, and our rules for which values count, were refined after results on those cases had been seen, though nothing was fitted to them."}, "values": {"host_band_gap_eV": 1.04, "stable_charges": [0, -1, -2], "transition_levels": [{"charges": "0/-1", "above_valence_band_eV": 0.26, "below_conduction_band_eV": 0.78, "doubt": "Its hole may be widely spread, which in so small a cell makes it too deep"}, {"charges": "-1/-2", "above_valence_band_eV": 0.64, "below_conduction_band_eV": 0.4}], "capture_of_a_carrier": {"check_of_the_relaxation_energy": {"method": "r²SCAN+rVV10 in VASP, on its own structures, corrected for each cell's size", "in_the_first_supercell_at_one_k_point_eV": 0.1, "in_96_atoms_with_four_k_points_eV": 0.05, "note": "With those four the defect's level is a partly filled band, which can hide a real Jahn–Teller distortion, so that cell's value may itself be too low."}, "charge_before": -2, "captures": "hole", "zero_phonon_line_eV": 0.64, "relaxation_energy_eV": 0.12, "mean_phonon_energy_meV": 17, "huang_rhys_factor": 6.9, "classical_barrier_to_nonradiative_capture_eV": 0.58, "emission_peak_if_radiative_eV": 0.52, "emission_width_at_300_K_eV": 0.19}}}, "DD-RSH-CAM": {"method": {"name": "DD-RSH-CAM supercell at one k-point, with the atoms relaxed from where r²SCAN+rVV10 left them after a search in PBEsol, and corrected for its size, with r²SCAN+rVV10's changes of energy in a larger supercell of 96 atoms at four k-points", "program": "Our DFT code, after the semilocal runs in VASP 6.6.1, with our own scripts for the search, the relaxations and the size correction", "known_error": "As it's run here, against 42 measured levels of 3d metals on a site (19 in Si or Ge), this method was 0.23 eV off on average, or 19% of the gap (89% at worst), where guessing mid-gap is 24% off. Any that it didn't find in the gap (7) count as at its edge. That missed our pass mark, since it often mistook the change from one guest to another. It gave no value for 3 more. As it's run here, 27 levels of 3d metals were 0.44 eV from measured ones on average, or 51% of their mean depth. We count that as a miss. Any that it didn't find in the gap (7) count as at its edge. It gave no value for 3 more, which may be the harder ones. The tests of the method as it's run here weren't blind: the calculation, and our rules for which values count, were refined after results on those cases had been seen, though nothing was fitted to them."}, "values": {"host_band_gap_eV": 1.15, "stable_charges": [0, -1, -2], "transition_levels": [{"charges": "0/-1", "above_valence_band_eV": 0.05, "below_conduction_band_eV": 1.11, "doubt": "Its hole may be widely spread, which in so small a cell makes it too deep"}, {"charges": "-1/-2", "above_valence_band_eV": 1.07, "below_conduction_band_eV": 0.09}]}}}, "agreement": "The functionals r²SCAN+rVV10, HSE06 and DD-RSH-CAM agree that this defect can turn negative (an acceptor level), and that it is stable at a charge of 0, −1 and −2. A level counts here however deep it is, and needn't dope the crystal. Of the levels that can be compared, (−1/−2) differs most: r²SCAN+rVV10, HSE06 and DD-RSH-CAM put it 68%, 62% and 93% of the way up their gaps, and differ by 31% of the gap. These results aren't independent: the hybrids start from r²SCAN+rVV10's structures and spins, or from each other's, and try no other charge, and r²SCAN+rVV10 takes HSE06's band edges. At a charge of 0 their spins differ, with a net moment of 2 μB in r²SCAN+rVV10, 2 μB in HSE06 and 0 μB in DD-RSH-CAM.", "formation_energy_from_the_elements_in_mid_gap": {"about": "The guest comes from its element at 0 K, and any atom that it replaces returns to its own, so no compound limits their chemical potentials. The Fermi level is in the middle of HSE06's gap, and each method has its own lowest charge there. The elements have r²SCAN's structures and magnetic orders in each method, but for weak moments and moves worth under 0.05 eV, and any change that r²SCAN found in a larger supercell is added in each. Unless it's noted otherwise, the r²SCAN and rev-vdW-DF2 values are VASP's, shifted by our DFT code's difference from it on single points in r²SCAN. The HSE06 value comes from the same code and supercells as its levels, with no dispersion forces. The rev-vdW-DF2 value comes from single points in VASP on r²SCAN's structures and spins, at each charge within 0.5 eV of the lowest in r²SCAN. HSE06's and rev-vdW-DF2's formation energies haven't been checked against measurements.", "r²SCAN+rVV10": {"program": "VASP, shifted towards our DFT code", "charge": -1, "energy_eV": 2.41}, "HSE06": {"program": "our DFT code", "charge": -1, "energy_eV": 2.43, "by_charge_with_fermi_level_at_valence_band_top_eV": {"0": 2.69, "−1": 2.95, "−2": 3.59}}, "rev-vdW-DF2": {"program": "VASP, shifted towards our DFT code", "charge": -1, "energy_eV": 2.11}, "agreement": {"on_the_sign": "they agree", "spread_eV": 0.32, "spread_as_percent_of_the_mean_size": 14}}, "explaining_quantities": {"about": "These are for the first supercell, and the charges that came out stable, except those whose energy is only an estimate. Each functional relaxes from the last one's structure, and stops once it's predicted to gain under 8 meV more (16 in r²SCAN, after its first step), so distances may be a few hundredths of an Å off its own minimum, or still the last one's. One k-point can split bonds that should be equal, by as much as 6% for a soft centre in a narrow gap, and so a splitting of that size doesn't show a real distortion. A guest's move off its site may be false too. Orbitals are Kohn–Sham ones at the supercell's one k-point, which misses the band edges, and count from that functional's own valence-band top with no correction for the cell's charge, so they aren't transition levels. The nearest atoms needn't all be bonded.", "host_band_edges_on_r²SCAN+rVV10's_structure_with_the_mean_potentials_aligned": {"r²SCAN+rVV10": {"valence_band_top_eV": 0.0, "conduction_band_bottom_eV": 0.74}, "HSE06": {"valence_band_top_eV": -0.17, "conduction_band_bottom_eV": 0.87}}, "host_static_permittivity_in_r²SCAN_principal_values": [13.6, 13.6, 13.6], "r²SCAN+rVV10": {"moments_and_shares": "within VASP's atomic spheres", "nearest_atoms_of_the_replaced_atom_Å": {"As": [2.48, 2.48, 2.48, 2.48]}, "by_charge": {"0": {"is_settled": false, "nearest_atoms_Å": {"As": [2.36, 2.37, 2.41, 2.41]}, "guest_off_its_site_Å": 0.07, "largest_move_of_a_host_atom_Å": 0.11, "the_cell's_moment_μB": 2, "moment_on_the_guest_μB": 0.33, "highest_filled_orbital": {"eV": -0.22, "percent_on_the_guest": 20}, "lowest_empty_orbital": {"eV": -0.03, "percent_on_the_guest": 24}}, "-1": {"no_atom_moved_in_this_functional": true, "nearest_atoms_Å": {"As": [2.36, 2.37, 2.37, 2.38]}, "guest_off_its_site_Å": 0.02, "largest_move_of_a_host_atom_Å": 0.12, "the_cell's_moment_μB": 1, "moment_on_the_guest_μB": 0.22, "highest_filled_orbital": {"eV": -0.08, "percent_on_the_guest": 26}, "lowest_empty_orbital": {"eV": 0.13, "percent_on_the_guest": 33}}, "-2": {"no_atom_moved_in_this_functional": true, "nearest_atoms_Å": {"As": [2.35, 2.36, 2.36, 2.38]}, "guest_off_its_site_Å": 0.02, "largest_move_of_a_host_atom_Å": 0.12, "the_cell's_moment_μB": 0, "highest_filled_orbital": {"eV": 0.15, "percent_on_the_guest": 39}, "lowest_empty_orbital": {"eV": 2.19, "percent_on_the_guest": 0}}}}, "HSE06": {"moments_and_shares": "Hirshfeld's and Voronoi's, in our DFT code", "nearest_atoms_of_the_replaced_atom_Å": {"As": [2.48, 2.48, 2.48, 2.48]}, "by_charge": {"0": {"nearest_atoms_Å": {"As": [2.38, 2.39, 2.43, 2.43]}, "guest_off_its_site_Å": 0.07, "largest_move_of_a_host_atom_Å": 0.09, "the_cell's_moment_μB": 2, "moment_on_the_guest_μB": 0.35, "highest_filled_orbital": {"eV": -0.3, "percent_on_the_guest": 9}, "lowest_empty_orbital": {"eV": 0.22, "percent_on_the_guest": 16}}, "-1": {"nearest_atoms_Å": {"As": [2.39, 2.4, 2.4, 2.41]}, "guest_off_its_site_Å": 0.02, "largest_move_of_a_host_atom_Å": 0.11, "the_cell's_moment_μB": 1, "moment_on_the_guest_μB": 0.28, "highest_filled_orbital": {"eV": -0.19, "percent_on_the_guest": 10}, "lowest_empty_orbital": {"eV": 0.48, "percent_on_the_guest": 25}}, "-2": {"nearest_atoms_Å": {"As": [2.39, 2.39, 2.39, 2.4]}, "guest_off_its_site_Å": 0.02, "largest_move_of_a_host_atom_Å": 0.09, "the_cell's_moment_μB": 0, "highest_filled_orbital": {"eV": 0.0, "percent_on_the_guest": 18}, "lowest_empty_orbital": {"eV": 2.54, "percent_on_the_guest": 0}}}}, "DD-RSH-CAM": {"moments_and_shares": "Hirshfeld's and Voronoi's, in our DFT code", "nearest_atoms_of_the_replaced_atom_Å": {"As": [2.48, 2.48, 2.48, 2.48]}, "by_charge": {"0": {"nearest_atoms_Å": {"As": [2.47, 2.48, 2.5, 2.51]}, "guest_off_its_site_Å": 0.01, "largest_move_of_a_host_atom_Å": 0.09, "the_cell's_moment_μB": 0, "moment_on_the_guest_μB": 0.82, "highest_filled_orbital": {"eV": -0.38, "percent_on_the_guest": 3}, "lowest_empty_orbital": {"eV": -0.03, "percent_on_the_guest": 4}}, "-1": {"nearest_atoms_Å": {"As": [2.48, 2.48, 2.48, 2.48]}, "guest_off_its_site_Å": 0.01, "largest_move_of_a_host_atom_Å": 0.06, "the_cell's_moment_μB": 1, "moment_on_the_guest_μB": 0.86, "highest_filled_orbital": {"eV": -0.36, "percent_on_the_guest": 3}, "lowest_empty_orbital": {"eV": 2.27, "percent_on_the_guest": 58}}, "-2": {"nearest_atoms_Å": {"As": [2.42, 2.43, 2.43, 2.44]}, "guest_off_its_site_Å": 0.01, "largest_move_of_a_host_atom_Å": 0.09, "the_cell's_moment_μB": 0, "highest_filled_orbital": {"eV": -0.09, "percent_on_the_guest": 11}, "lowest_empty_orbital": {"eV": 2.56, "percent_on_the_guest": 1}}}}}, "structure": {"host": {"relaxed_in": "r²SCAN+rVV10", "relaxed_by": "our DFT code", "cell": {"a": 5.973}, "sites": [["In", "3c", 0, 0.5, 0.5], ["Al", "1a", 0, 0, 0], ["As", "4e", 0.2392, 0.2392, 0.2392]], "starting_structure": "an ordered model of a disordered alloy, made by putting other elements into a structure from the Materials Project or the Crystallography Open Database and relaxing it with the learned potential PET-OMat"}, "defect_in_r²SCAN+rVV10": {"supercell_vectors_Å": [[-5.973, -5.973, 5.973], [-5.973, 5.973, 5.973], [-5.973, 0.0, -11.945]], "the_16_nearest_atoms_from_the_guest_by_charge_Å": {"0, not settled": [["As", 1.41, -1.28, -1.39], ["As", -1.42, -1.27, 1.41], ["As", -1.39, 1.42, -1.36], ["As", 1.37, 1.42, 1.38], ["In", 0.03, -2.89, -2.96], ["In", -0.02, -2.89, 2.97], ["In", -2.97, -2.89, 0.03], ["In", 2.97, -2.9, -0.03], ["In", -0.01, 3.0, -2.95], ["In", -2.98, 0.06, -2.97], ["In", 2.98, 0.06, 2.98], ["In", 0.0, 3.0, 2.96], ["In", 2.96, 3.0, 0.01], ["In", -2.98, 3.01, -0.01], ["In", 3.0, 0.01, -3.0], ["In", -3.01, 0.02, 3.01]], "-1": [["As", 1.39, -1.31, -1.39], ["As", -1.4, -1.31, 1.4], ["As", 1.38, 1.33, 1.4], ["As", -1.4, 1.33, -1.39], ["In", -2.96, -2.92, 0.05], ["In", 2.96, -2.92, -0.05], ["In", 2.95, 2.93, 0.03], ["In", -0.03, 2.93, -2.95], ["In", -0.04, -2.92, 2.96], ["In", 0.04, -2.92, -2.96], ["In", -2.96, 2.93, -0.03], ["In", 0.03, 2.94, 2.96], ["In", 2.99, 0.07, 3.0], ["In", -2.99, 0.06, -3.0], ["In", 3.01, -0.05, -3.0], ["In", -3.01, -0.04, 3.0]], "-2": [["As", -1.36, -1.37, 1.35], ["As", 1.35, -1.36, -1.38], ["As", 1.36, 1.38, 1.35], ["As", -1.36, 1.37, -1.38], ["In", 2.94, 0.08, 2.94], ["In", -2.96, -0.06, 2.93], ["In", 2.94, 2.97, 0.03], ["In", 0.05, 2.98, 2.93], ["In", 2.95, -2.96, -0.1], ["In", -0.09, -2.96, 2.95], ["In", -2.95, 2.96, -0.08], ["In", 2.95, -0.06, -2.97], ["In", -2.95, 0.08, -2.98], ["In", -2.97, -2.96, 0.06], ["In", -0.06, 2.97, -2.97], ["In", 0.07, -2.96, -2.98]]}}}, "notes": {"on all the methods": ["Charges from +4 to −4 were calculated, in a supercell of 48 atoms whose images lie 10.3 Å apart. There, at one mean-value k-point, away from Γ, VASP relaxed 51 defect structures with PBEsol, and then, with r²SCAN+rVV10, the best at each charge that the defect held. A relaxation stops, often at its first step in the second functional, once it is predicted to gain under 4 meV more in the first or 8 meV in the second (16 after its first step), and that gain is counted. One that runs out of steps may have up to 50 meV left. The size correction (after Kumagai and Oba) uses a static permittivity of 13.6. Of the structures in PBEsol, 24 began from random distortions, at charges of +1, 0, −1 and −2. Where PBEsol left other forms near the best there, the lowest few were relaxed in r²SCAN+rVV10 too. That stage found no clearly lower state that is counted. That gave a lower state, in the first supercell by 0.20 eV at +2 (from 2 to 0 μB).", "Only the nearest neighbours are listed, so longer bonds may be left out.", "Every value leaves out spin–orbit coupling, which in r²SCAN+rVV10 narrows the host's gap by 0.10 eV (14%).", "The host was relaxed with its symmetry kept. On a coarser k-mesh that both codes took, VASP's gap with the supercell's PAW files differs from our DFT code's in HSE06 by −0.013 eV (−1.3%), and in DD-RSH-CAM by −0.074 eV (−6.4%). The conduction-band bottom is set by our DFT code's gap, so depths below it from VASP's cells would change by as much against VASP's own.", "DD-RSH-CAM's share of exact exchange comes from the electronic permittivity in r²SCAN, and wasn't made self-consistent. Fitted to the screening in the random-phase approximation on r²SCAN's bands, its inverse range is 1.17 Å⁻¹.", "The search can still miss a lower structure. In 91 settled defects of a random sample, twelve further random starting structures at each charge that they held lowered the least energy at some Fermi level by over 0.1 eV in 11, in r²SCAN's first supercell. The median of those falls was 0.4 eV (17% of the gap), and the largest 1.9 eV. Counting unstable charges too, 27 of 424 states fell by over 0.1 eV. This record's values include no such further random structures.", "To scale any error here, 0.1 eV is 9.6% of this crystal's gap in HSE06. The tests and other runs of ours that the methods' notes cite mostly used earlier builds of the programs."], "on r²SCAN+rVV10": ["Aligned by the mean electrostatic potential, HSE06's valence-band top lies 0.17 eV below r²SCAN+rVV10's, and its conduction-band bottom 0.13 eV above r²SCAN+rVV10's, whose gap is 0.74 eV with the supercell's settings. Unless it is said below, a deep level stays put while those edges move, so its depth changes by that edge's shift.", "With r²SCAN+rVV10, VASP also relaxed the states that are stable or nearly so in a larger supercell, of 96 atoms whose images lie 14.6 Å apart, and corrected them likewise. That changed their energies by −0.39 eV at +1, −0.30 eV at 0, −0.12 eV at −1 and 0.00 eV at −2. In that cell they and the perfect crystal were last relaxed with four k-points in place of one, which by itself changed their energies by up to 0.05 eV, except that a state with a trapped or a widely spread carrier kept one, and takes that change from a state without it. The results include those changes, while the structures and the relaxation that follows a capture are the first cell's. Any other charge takes the change of the nearest one that was repeated. Counting from the valence-band top, the first cell alone gave (0/−1) at 0.03 eV; (−1/−2) at 0.60 eV. A still larger cell might move (0/−1), (−1/−2) and the formation energy by up to as much again, either way.", "At a charge of 0 the hole has a wide orbital made of the band's own states, so that hole's energy is counted from the valence-band top, and moves with it from r²SCAN to HSE06.", "At a charge of −2, it has 4 As at 2.36 Å, where Al had 4 As at 2.47 Å. At a charge of −1, with one unpaired electron and 34% of the atoms' spin on one Cu, it has 4 As at 2.37 Å, where Al had 4 As at 2.47 Å. At a charge of 0, with two unpaired electrons and 47% of the atoms' spin on one Cu and two As, it has 4 As at 2.36 to 2.41 Å, where Al had 4 As at 2.47 Å.", "These energies put the crystal 8 meV per atom above its competing phases of other formulas, which is within the functional's error, so it is taken as level with them, which narrows the chemical potentials' range or fixes them.", "At a charge of −2 the defect can capture a hole from the valence-band top, which frees 0.71 eV. The atoms then move, by 2.7 amu^½ Å in mass-weighted distance, and give 0.10 eV to phonons, so the emission peaks at 0.61 eV. Of that relaxation, 0.02 eV is the correction for the cell's size, mostly for the ions' polarisation beyond it. The motion and its forces are only those within the cell. By the forces that set off that motion, the phonons' mean energy is 16 meV, and so the Huang–Rhys factor is 6.4. That makes the band 0.10 eV wide at half its height in the cold, and 0.18 eV at 300 K. The two states' parabolas cross 0.89 eV up, which is the classical barrier to capture without light. Any error in HSE06's gap passes into these energies. Stiff modes rule the phonons' mean energy, so the Huang–Rhys factor is a lower bound. This isn't the light of a transition within Cu's own d or f shells, which wasn't calculated. In our tests of an earlier version of this method in GaN, emission peaks were 0.15 to 0.9 eV too low, or 4 to 26% of its gap.", "Where Cu has a partly filled d or f shell, its levels are less sure, since r²SCAN misplaces such a shell. The spin isn't settled, since in the first supercell, with no unpaired electrons the charge of 0 lies only about 0.07 eV higher than with two.", "These numbers aren't settled, and are only for information. With the Fermi level at the valence-band top, the formation energy came out at 4.15 eV at a charge of +4.", "With the Fermi level at the valence-band top, the formation energy is 2.63 eV at a charge of +3, 2.04 eV at +2 and 1.53 eV at +1. By these runs those charges are never stable, and in a larger cell the defect may not keep them.", "The chemical potentials rest on energies at 0 K in r²SCAN+rVV10, by our DFT code, of the elements, the host and any competing phases, each relaxed within its symmetry and searched for lower magnetic states in small cells. Those phases were picked from lists of known and predicted crystals by earlier calculations and learned potentials' estimates, so one may have been missed. Unmeasured cells that seem to be only the host with a little of the guest weren't counted."], "on HSE06": ["Our DFT code then relaxed the perfect cell and ten of the defect's structures in HSE06, on the same lattice but without dispersion forces. The perfect cell's atoms hardly moved. The valence-band top and the gap of 1.04 eV are HSE06's by our DFT code for the crystal's own cell, whose atoms were relaxed likewise, but on a k-mesh and with its symmetry kept. That hardly changed the gap.", "A carrier that is widely spread in r²SCAN isn't shown to be localised in the hybrid. In so small a cell such a hole's exchange with itself and the size correction tend to make its level too deep, and it may really be shallow.", "At each structure's end our DFT code searched for a lower electronic state, with the net spin free. The atoms were held in that search, so it can miss a state that is lower only once they have moved. For the states that count it found none more than 0.03 eV lower.", "With r²SCAN+rVV10, VASP also relaxed the states that are stable or nearly so in a larger supercell, of 96 atoms whose images lie 14.6 Å apart, and corrected them likewise. That changed their energies by −0.39 eV at +1, −0.30 eV at 0, −0.12 eV at −1 and 0.00 eV at −2. In that cell they and the perfect crystal were last relaxed with four k-points in place of one, which by itself changed their energies by up to 0.05 eV, except that a state with a trapped or a widely spread carrier kept one, and takes that change from a state without it. HSE06 wasn't run in that cell, and its energies at those charges are given the same changes. A still larger cell might move a level by up to as much again, either way. Any other charge takes the change of the nearest one that was repeated.", "As the Fermi level rises through the gap, the defect's charge goes from 0 to −1, then −2. (0/−1) lies 0.26 eV above the valence-band top and 0.78 eV below the conduction-band bottom. (−1/−2) lies 0.64 eV above the valence-band top and 0.40 eV below the conduction-band bottom. No positive state was found to be stable in the gap (though the crossing (+1/0) lies only 0.13 eV inside the valence band).", "Counting from the valence-band top, the study from r²SCAN+rVV10's energies, in the same gap, has (0/−1) at 0.21 eV; (−1/−2) at 0.71 eV.", "At a charge of −2, it has 4 As at 2.39 Å, where Al had 4 As at 2.47 Å. At a charge of −1, with one unpaired electron and 40% of the atoms' spin on one Cu and one As, it has 4 As at 2.40 Å, where Al had 4 As at 2.47 Å. At a charge of 0, with two unpaired electrons and 52% of the atoms' spin on one Cu and three As, it has 4 As at 2.38 to 2.43 Å, where Al had 4 As at 2.47 Å.", "The defect's own relaxation in HSE06 gained 0.03 eV at +4, 0.03 eV at +3, 0.03 eV at +2, 0.02 eV at +1, 0.02 eV at 0, 0.04 eV at −1 and 0.04 eV at −2.", "At a charge of −2 the defect can capture a hole from the valence-band top, which frees 0.64 eV. The atoms then move, by 2.9 amu^½ Å in mass-weighted distance, and give 0.12 eV to phonons, so the emission peaks at 0.52 eV. Of that relaxation, 0.02 eV is the correction for the cell's size, mostly for the ions' polarisation beyond it. The motion and its forces are only those within the cell. By the forces that set off that motion, the phonons' mean energy is 17 meV, and so the Huang–Rhys factor is 6.9. That makes the band 0.11 eV wide at half its height in the cold, and 0.19 eV at 300 K. The two states' parabolas cross 0.58 eV up, which is the classical barrier to capture without light. Any error in HSE06's gap passes into these energies. Stiff modes rule the phonons' mean energy, so the Huang–Rhys factor is a lower bound. This isn't the light of a transition within Cu's own d or f shells, which wasn't calculated. This hybrid's light, as it's calculated here, wasn't checked against measurement.", "Where Cu has a partly filled d or f shell, its levels are less sure, since its starting structures and spins come from semilocal functionals, and a hybrid too can misplace such a shell."], "on DD-RSH-CAM": ["Our DFT code then relaxed the perfect cell and ten of the defect's structures in DD-RSH-CAM, on the same lattice but without dispersion forces. The perfect cell's atoms hardly moved. The valence-band top and the gap of 1.15 eV are DD-RSH-CAM's by our DFT code for the crystal's own cell, whose atoms were relaxed likewise, but on a k-mesh and with its symmetry kept. That hardly changed the gap. DD-RSH-CAM's share of exact exchange falls from 100% at short range to 9% at long range, which is the inverse of the crystal's electronic permittivity, and is half way between at 0.4 Å.", "A carrier is widely spread in the hybrid. In so small a cell such a hole's exchange with itself and the size correction tend to make its level too deep, and it may really be shallow.", "At each structure's end our DFT code searched for a lower electronic state, with the net spin free. The atoms were held in that search, so it can miss a state that is lower only once they have moved. At a charge of +1 it found a state 0.06 eV lower, with a net moment of 3.0 μB, which isn't counted, since a carrier is in a band or a wide orbital there, which gains too much by exchange with itself in so small a cell. At a charge of 0 the state that counts is that search's, with opposed moments and no net spin, and lies 0.29 eV below the state with no net spin from which the search began, which is part of its gain on relaxing.", "With r²SCAN+rVV10, VASP also relaxed the states that are stable or nearly so in a larger supercell, of 96 atoms whose images lie 14.6 Å apart, and corrected them likewise. That changed their energies by −0.39 eV at +1, −0.30 eV at 0, −0.12 eV at −1 and 0.00 eV at −2. In that cell they and the perfect crystal were last relaxed with four k-points in place of one, which by itself changed their energies by up to 0.05 eV, except that a state with a trapped or a widely spread carrier kept one, and takes that change from a state without it. DD-RSH-CAM wasn't run in that cell, and its energies at those charges are given the same changes. A still larger cell might move a level by up to as much again, either way. Any other charge takes the change of the nearest one that was repeated.", "As the Fermi level rises through the gap, the defect's charge goes from 0 to −1, then −2. (0/−1) lies 0.05 eV above the valence-band top and 1.11 eV below the conduction-band bottom. (−1/−2) lies 1.07 eV above the valence-band top and 0.09 eV below the conduction-band bottom. No positive state was found to be stable in the gap (though the crossing (+1/0) lies only 0.30 eV inside the valence band).", "Counting from the valence-band top, the study from r²SCAN+rVV10's energies, in HSE06's gap of 1.0 eV, has (0/−1) at 0.21 eV; (−1/−2) at 0.71 eV. That puts (0/−1) 0.83 eV and (−1/−2) 0.32 eV below HSE06's conduction-band bottom.", "At a charge of −2, it has 4 As at 2.43 Å, where Al had 4 As at 2.47 Å. At a charge of −1, with one unpaired electron and 86% of the atoms' spin on one Cu, it has 4 As at 2.48 Å, where Al had 4 As at 2.47 Å. At a charge of 0, it has 4 As at 2.47 to 2.51 Å, where Al had 4 As at 2.47 Å.", "The defect's own relaxation in DD-RSH-CAM gained 0.05 eV at +4, 0.05 eV at +3, 0.05 eV at +2, 0.04 eV at +1, 0.35 eV at 0, 0.21 eV at −1 and 0.07 eV at −2. At a charge of 0 a carrier has a wide orbital, which in so small a cell gains up to 0.16 eV too much by exchange with itself, so it may be bound that much less.", "Where Cu has a partly filled d or f shell, its levels are less sure, since its starting structures and spins come from semilocal functionals, and a hybrid too can misplace such a shell. That near the conduction-band bottom, and at so high a charge, (−1/−2) may not lie in the gap at all, given the error of the correction for the cell's size.", "These further numbers aren't settled. Another state at a charge of 0 isn't counted, since some of the charge is in a band. If it is counted, then by DD-RSH-CAM's own states, at +4, +3, +2, +1, 0, −1 and −2, (0/−1) lies 0.07 eV above the valence-band top. The energy of so spread a hole depends on the cell. At its one k-point, the perfect crystal's highest filled level lies 0.50 eV below the valence-band top, and the hole gains up to 0.16 eV by exchange with itself."]}, "run_times": ["HSE06 single point, with a search for lower states, in our DFT code, 2 runs (48 atoms): 199 to 1,190 s each on 8 vCPUs (AMD EPYC, Intel Xeon).", "HSE06 relaxation, with a search for lower states, in our DFT code, 12 runs (48 atoms): 180 to 3,175 s each on 8 vCPUs (AMD EPYC, Intel Xeon).", "HSE06 band edges of the host in our DFT code, 2 runs (8 atoms): 14 to 26 s each on 16 vCPUs (AMD EPYC, Intel Xeon).", "HSE06 relaxation of the host's own cell in our DFT code (8 atoms): 22 s on 8 vCPUs (Intel Xeon).", "DD-RSH-CAM single point, with a search for lower states, in our DFT code (48 atoms): 219 s on 8 vCPUs (AMD EPYC).", "DD-RSH-CAM relaxation, with a search for lower states, in our DFT code, 11 runs (48 atoms): 167 to 13,293 s each on 8 vCPUs (AMD EPYC, Intel Xeon).", "DD-RSH-CAM band edges of the host in our DFT code, 2 runs (8 atoms): 13 to 25 s each on 16 vCPUs (AMD EPYC, Intel Xeon).", "DD-RSH-CAM relaxation of the host's own cell in our DFT code (8 atoms): 57 s on 8 vCPUs (Intel Xeon).", "HSE06 single point of a reference in our DFT code, 2 runs (1 atoms): 7 to 14 s each on 8 vCPUs (AMD EPYC).", "r²SCAN+rVV10 single point, with a search for lower states, in our DFT code, 4 runs (48 atoms): 68 to 243 s each on 8 vCPUs (Intel Xeon).", "r²SCAN+rVV10 single point of a reference in our DFT code, 2 runs (1 atoms): 2 to 3 s each on 8 vCPUs (AMD EPYC).", "G₀W₀ of the host in our DFT code (8 atoms): 19 s on 16 vCPUs (Intel Xeon).", "G₀W₀ of a doped supercell in our DFT code (48 atoms): 341 s on 16 vCPUs (Intel Xeon)."]}